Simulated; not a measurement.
{"formula": "CuGaTeSe", "space_group": "Cc", "property": "band gap", "method": {"name": "HSE06, without phonons or spin–orbit coupling, but for the values that name the coupling", "program": "dft", "known_error": "In our tests on 80 compounds of Cu or Ag, HSE06 missed the measured gap by 0.35 eV on average, and was usually too narrow."}, "notes": ["The change that spin–orbit coupling makes to the gap is from HSE06 made self-consistent with it."], "structure": {"cell": {"a": 8.189, "b": 8.187, "c": 7.026, "beta": 125.01}, "sites": [["Cu", "4a", 0, 0.138, 0], ["Ga", "4a", 0.0242, 0.3854, 0.4995], ["Te", "4a", 0.1337, 0.1195, 0.7503], ["Se", "4a", 0.1417, 0.3725, 0.2492]], "relaxed_in": "r²SCAN+rVV10", "starting_structure": "a calculated one from the Open Quantum Materials Database"}, "values": {"band_gap_eV": 1.36, "gap_type": "direct", "valence_top_at": "Γ", "conduction_bottom_at": "Γ", "least_direct_gap_eV": 1.36, "band_gap_with_spin_orbit_eV": 1.22, "least_direct_gap_with_spin_orbit_eV": 1.22}, "measured": ["Measured on CuGaSeTe (I-42d): band gap 1.5 eV (film, optical transmittance and reflectance).", "Measured on CuGaSeTe (I-42d): band gap 1.4 eV (film, optical transmittance and reflectance)."], "ground_state": {"method": "r²SCAN+rVV10", "program": "dft", "energy_above_hull_meV_per_atom": 14, "band_gap_eV": 0.67, "band_gap_with_spin_orbit_eV": 0.59, "magnetic_order": "none"}, "run_times": {"this_property": ["HSE06 single point with band energies (8 atoms, 75 k-points, bands at 2 k-points): 36 s on 16 vCPUs (AMD EPYC).", "HSE06 single point (8 atoms, 16 k-points): 8 s on 16 vCPUs (AMD EPYC).", "HSE06+SOC single point (8 atoms, 16 k-points): 47 s on 16 vCPUs (AMD EPYC).", "Together these used 24 vCPU-minutes."]}}